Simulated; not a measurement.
{"formula": "Ta2NiS6", "space_group": "C2/m", "property": "Bader charges", "method": {"name": "r²SCAN+rVV10, with Bader's analysis of the density", "program": "our DFT code", "known_error": "In our tests on over 100 crystals, our DFT code's and VASP's mean charges of an element differed by 0.01 e in the median, and by about 0.3 e at most, in perchlorates, where our DFT code's match a calculation with all the electrons."}, "notes": ["Sites are numbered by element in the order of the structure's list, and are given only where an element's atoms differ by 0.05 e or more.", "A Bader charge is not an oxidation state: in a salt it's usually smaller, and in an alloy it also counts how the atoms share the space.", "Our own script averages the atoms' charges, and gives any maximum of the density on a bond between two like atoms of a non-metal or metalloid to those atoms.", "Electrons between the atoms, as in an electride, count as an atom's unless the density has a maximum there.", "The values leave out spin–orbit coupling."], "structure": {"cell": {"a": 11.937, "b": 3.279, "c": 9.891, "beta": 117.78}, "sites": [["Ni", "2a", 0, 0, 0], ["Ta", "4i", 0.3177, 0, 0.71], ["S", "4i", 0.0077, 0, 0.2266], ["S", "4i", 0.2069, 0, 0.1184], ["S", "4i", 0.3412, 0, 0.4616]], "relaxed_in": "r²SCAN+rVV10", "starting_structure": "a calculated one, made by putting other elements into a structure from the Materials Project or the Crystallography Open Database and relaxing it with the learned potential PET-OMat"}, "values": {"mean_charges_e": {"Ni": 0.51, "Ta": 2.1, "S": -0.79}, "charges_of_unlike_sites_e": {"S1": -0.75, "S2": -0.75, "S3": -0.86}, "mean_basin_volumes_Å3": {"Ni": 12.0, "Ta": 11.7, "S": 22.6}}, "ground_state": {"method": "r²SCAN+rVV10", "program": "our DFT code", "energy_above_hull_meV_per_atom": 0, "magnetic_order": "none"}, "run_times": {"this_property": ["Our DFT code, r²SCAN+rVV10 single point with Bader charges (9 atoms, 525 k-points): 19 s on 16 vCPUs (AMD EPYC)."]}}